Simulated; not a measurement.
{"formula": "Mg4Ni5Sn6", "space_group": "R3m", "property": "Mössbauer parameters", "of": {"nucleus": "119Sn"}, "method": {"name": "r²SCAN", "program": "dft", "known_error": "In our tests its isomer shifts missed 27 measured ones by 0.12 mm/s on average, and its splittings were typically a quarter off, and too large for tin(II)."}, "notes": ["The parameters are for atoms at rest. Velocities are for the γ ray of 23.87 keV. The splitting has the sign of eQVzz, for the excited level's tabulated quadrupole moment Q of −132 mb (Stone, IAEA, INDC(NDS)-0833, 2021). A site's number counts its element's sites in the structure's order.", "The isomer shift is against CaSnO₃ or SnO₂, from the density at the nucleus by a straight line that is fitted to the measured shifts of 27 sites. How well it ranks similar crystals hasn't been tested.", "Spin–orbit coupling is left out, which can move the gradients at and beside Sn. In our tests it moved some heavy elements' by next to nothing, and Bi's in Bi₂Se₃ by over half.", "The remaining notes are on the crystal's structure and ground state.", "r²SCAN puts grey tin, the reference for Sn, about 0.1 eV per atom too far below white tin, the metal (against the real difference in Mehl et al., arXiv:2010.07168). So a metal's formation energy can be about 0.1 eV too high for each Sn atom, as our fit to measured intermetallics also finds, with a wide scatter. That changes its energy above the hull only where elemental Sn is a competing phase."], "structure": {"cell": {"a": 4.3, "c": 52.85}, "sites": [["Mg", "3a", 0, 0, 0], ["Mg", "3a", 0, 0, 0.1973], ["Mg", "3a", 0, 0, 0.3984], ["Mg", "3a", 0, 0, 0.7981], ["Ni", "3a", 0, 0, 0.0489], ["Ni", "3a", 0, 0, 0.2498], ["Ni", "3a", 0, 0, 0.4481], ["Ni", "3a", 0, 0, 0.6479], ["Ni", "3a", 0, 0, 0.8477], ["Sn", "3a", 0, 0, 0.0985], ["Sn", "3a", 0, 0, 0.3015], ["Sn", "3a", 0, 0, 0.4977], ["Sn", "3a", 0, 0, 0.5987], ["Sn", "3a", 0, 0, 0.6987], ["Sn", "3a", 0, 0, 0.8963]], "relaxed_in": "r²SCAN", "starting_structure": "a guess, made by putting other elements into another crystal's structure, and relaxing or resizing it with learned potentials"}, "values": {"sites": {"Sn1": {"isomer_shift_mm_per_s": 1.77, "quadrupole_splitting_mm_per_s": 0.06, "Vzz_1e21_V_per_m2": -0.77, "asymmetry": 0, "Vzz_axis": "along c (towards a neighbouring Ni)"}, "Sn2": {"isomer_shift_mm_per_s": 1.82, "quadrupole_splitting_mm_per_s": -0.68, "Vzz_1e21_V_per_m2": 8.26, "asymmetry": 0, "Vzz_axis": "along c (towards a neighbouring Ni)"}, "Sn3": {"isomer_shift_mm_per_s": 1.76, "quadrupole_splitting_mm_per_s": -0.11, "Vzz_1e21_V_per_m2": 1.38, "asymmetry": 0, "Vzz_axis": "along c (towards a neighbouring Ni)"}, "Sn4": {"isomer_shift_mm_per_s": 1.79, "quadrupole_splitting_mm_per_s": -0.1, "Vzz_1e21_V_per_m2": 1.19, "asymmetry": 0, "Vzz_axis": "along c (towards a neighbouring Ni)"}, "Sn5": {"isomer_shift_mm_per_s": 1.76, "quadrupole_splitting_mm_per_s": -0.09, "Vzz_1e21_V_per_m2": 1.11, "asymmetry": 0, "Vzz_axis": "along c (towards a neighbouring Ni)"}, "Sn6": {"isomer_shift_mm_per_s": 1.84, "quadrupole_splitting_mm_per_s": 0.27, "Vzz_1e21_V_per_m2": -3.32, "asymmetry": 0, "Vzz_axis": "along c (towards a neighbouring Ni)"}}, "mean_isomer_shift_mm_per_s": 1.79}, "ground_state": {"method": "r²SCAN", "program": "dft", "energy_above_hull_meV_per_atom": 5, "magnetic_order": "none"}, "notes_on_the_results": {"notes": ["At Sn3, a coarser mesh of k-points changes the quadrupole splitting by 0.01 mm/s.", "At Sn4, a coarser mesh of k-points changes the quadrupole splitting by 0.02 mm/s.", "At Sn5, a coarser mesh of k-points changes the quadrupole splitting by 0.01 mm/s.", "By Löwdin's projections, Sn2's valence shell holds 1.55 s and 3.08 p electrons, of which the p orbital along the axis of Vzz holds 0.98 electrons, and the two across it 1.05 each on average; Sn3's valence shell holds 1.64 s and 3.46 p electrons, of which the p orbital along the axis of Vzz holds 1.14 electrons, and the two across it 1.16 each on average; Sn6's valence shell holds 1.55 s and 3.07 p electrons, of which the p orbital along the axis of Vzz holds 1.03 electrons, and the two across it 1.02 each on average. These counts move charge from anions to cations, so they compare only between sites with like neighbours, and to about 0.03 electron. In our tests an imbalance of under 0.2 electron followed the gradient poorly. In a few test crystals an s electron was worth about +3.6 mm/s of shift, and a p electron −0.4."]}, "run_times": {"this_property": ["r²SCAN single point with electric field gradients, 2 runs (15 atoms): 17 s (675 k-points) and 30 s (361 k-points) on 16 vCPUs (AMD EPYC).", "r²SCAN single point (15 atoms, 361 k-points): 41 s on 16 vCPUs (AMD EPYC).", "Together these used 23 vCPU-minutes."]}}